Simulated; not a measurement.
{"formula": "Ba6Sn2NF", "space_group": "Fm-3m", "property": "optical response and colour of a metal", "method": {"name": "r²SCAN+rVV10", "program": "dft", "known_error": "In our tests on 21 metals, its reflectance near 633 nm missed the measured one by 4 percentage points in the median, but by 19 to 28 in copper, TiN and AuAl₂, and in an earlier test by 38 in VN."}, "notes": ["The spectrum is that of independent particles, without local fields or spin–orbit coupling. The free electrons' damping isn't calculated, but taken as 0.1 eV. The transitions between bands are smeared by 0.1 eV, and their lifetimes, which would smooth peaks and dips, are left out.", "A reflectance is a flat surface's at normal incidence, and the colour is that of its mirror reflection in daylight. They and ε are means over polarisations. The film is free-standing and has that mean ε, and the sunlight is AM1.5G. The sphere is far smaller than the wavelength, and a value for a range is a mean over photon energy. The dip is the lowest clear local minimum from 390 to 750 nm, and its place is only rough."], "caution": "Some of these results are doubtful; see the notes after them.", "values": {"unscreened_plasma_energy_of_free_electrons_eV": null, "lowest_plasmon_eV": null, "interband_onset_eV": null, "reflectance_percent": {"450 nm": 34, "550 nm": 38, "633 nm": 40, "650 nm": 39}, "permittivity_at_633_nm": {"ε1": 7.5, "ε2": 12}, "dip_in_reflectance": {"wavelength_nm": 390, "reflectance_percent": 33}, "interband_ε2": {"0.5 eV": 13, "0.75 eV": 12, "1 eV": 11, "1.25 eV": 10, "1.5 eV": 9.8, "2 eV": 13, "3 eV": 8.1, "5 eV": 4.5}, "colour_CIELAB": {"L*": 69, "a*": 0, "b*": 5, "C*": 5}, "sunlight_absorbed_by_an_opaque_piece_percent": 62, "daylight_through_a_10_nm_film_percent": 37, "absorption_of_a_small_sphere_in_water_um2_per_um3": {"400 to 700 nm": 17, "700 to 1350 nm": 5.3}, "mean_interband_ε2_from_800_to_2500_nm": 11}, "structure": {"cell": {"a": 10.99}, "sites": [["Ba", "24e", 0.2427, 0, 0], ["Sn", "8c", 0.25, 0.25, 0.25], ["N", "4a", 0, 0, 0], ["F", "4b", 0.5, 0.5, 0.5]], "relaxed_in": "r²SCAN+rVV10", "starting_structure": "a calculated one from the Alexandria database"}, "ground_state": {"method": "r²SCAN+rVV10", "program": "dft", "energy_above_hull_meV_per_atom": 0, "magnetic_order": "none"}, "notes_on_the_results": {"notes": ["In this method it is a semimetal, whose few free carriers depend on how the Fermi level is smeared. Their plasma energy comes out about 0.4 eV, which is too rough to count as a value, and the plasmon gets none either.", "Up to 8 eV, the mean ε₂ of the transitions between bands has local peaks of 13 at 2.0 eV, 9.6 at 3.4 eV and 3.7 at 7.6 eV. It is already over 1 at 0.3 eV, the lowest energy that is looked at, so no onset is given.", "The absorption of a small sphere of it in water has no strong, clear peak between 0.5 and 5 eV, but rises to 112 μm² per μm³ by 5 eV. The sphere's plasmon needs ε₁ near −3.5 and a small ε₂.", "The remaining notes are on the crystal's structure and ground state.", "The ground state's bands, in r²SCAN+rVV10, touch or overlap only slightly, and that functional can close a real gap."]}, "run_times": {"this_property": ["r²SCAN+rVV10 single point with independent-particle optics (10 atoms, 6×6×6 k-mesh, 119 empty bands, k·p interpolation between the k-points): 25 min on 4 vCPUs (AMD EPYC)."]}}